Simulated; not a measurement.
{"formula": "Nb4InSnC2", "space_group": "P-6m2", "property": "Bader charges", "method": {"name": "r²SCAN, with Bader's analysis of the density", "program": "our DFT code", "known_error": "In our tests on over 100 crystals, our DFT code's and VASP's mean charges of an element differed by 0.01 e in the median, and by about 0.3 e at most, in perchlorates, where our DFT code's match a calculation with all the electrons."}, "notes": ["A Bader charge is not an oxidation state: in a salt it's usually smaller, and in an alloy it also counts how the atoms share the space.", "Our own script averages the atoms' charges, and gives any maximum of the density on a bond between two like atoms of a non-metal or metalloid to those atoms.", "Electrons between the atoms, as in an electride, count as an atom's unless the density has a maximum there.", "The values leave out spin–orbit coupling."], "structure": {"cell": {"a": 3.218, "c": 14.137}, "sites": [["Nb", "2g", 0, 0, 0.3355], ["Nb", "2h", "1/3", "2/3", 0.1699], ["In", "1a", 0, 0, 0], ["Sn", "1d", "1/3", "2/3", 0.5], ["C", "2i", "2/3", "1/3", 0.2519]], "relaxed_in": "r²SCAN", "starting_structure": "a calculated one from the Open Quantum Materials Database"}, "values": {"mean_charges_e": {"Nb": 1.25, "In": -0.55, "Sn": -0.66, "C": -1.89}, "mean_basin_volumes_Å3": {"Nb": 14.2, "In": 23.5, "Sn": 23.7, "C": 11.5}}, "ground_state": {"method": "r²SCAN", "program": "our DFT code", "energy_above_hull_meV_per_atom": 6, "magnetic_order": "none"}, "run_times": {"this_property": ["Our DFT code, r²SCAN single point with Bader charges (8 atoms, 900 k-points): 29 s on 4 vCPUs (AMD EPYC)."]}}